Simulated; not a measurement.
{"series": "Light impurities in Ti₂AlC, between the sites", "what_changes": "the guest", "about": "These values are gathered from the members' own records, and the series may have further members that aren't given here. A pair of members is compared in the methods that have both. The methods disagree on it if two put it in opposite orders, each by more than any stated margin, and it's otherwise too close to tell if one is within that margin. Signs are counted likewise. A percentage is null where the mean size is within the margin. Agreement between methods doesn't show that they're right.", "quantities": [{"quantity": "the static solution energy from the guest's element, in eV", "methods_and_checks": ["Calculated in VASP, in an ideal crystal, at r²SCAN's structures, which began from learned potentials' searches. The other methods are single points. We found no sound measurement for this sort of guest and host, so these values are unchecked."], "members": [{"member": "H", "note": "The guest's element is taken as H₂ gas.", "r²SCAN": -0.31, "r²SCAN+rVV10": -0.36, "PBEsol": -0.45, "RPBE": -0.11}, {"member": "He", "note": "The guest's element is taken as He gas.", "r²SCAN": 2.46, "r²SCAN+rVV10": 2.45, "PBEsol": 2.39, "RPBE": 2.56}, {"member": "B", "note": "The guest's element is taken as α-rhombohedral B.", "r²SCAN": 0.24, "r²SCAN+rVV10": 0.18, "PBEsol": 0.29, "RPBE": 0.39}, {"member": "N", "note": "The guest's element is taken as N₂ gas.", "r²SCAN": -1.45, "r²SCAN+rVV10": -1.59, "PBEsol": -1.42, "RPBE": -0.81}, {"member": "O", "note": "The guest's element is taken as O₂ gas.", "r²SCAN": -4.04, "r²SCAN+rVV10": -4.17, "PBEsol": -3.9, "RPBE": -3.29}, {"member": "F", "note": "The guest's element is taken as F₂ gas.", "r²SCAN": -3.21, "r²SCAN+rVV10": -3.32, "PBEsol": -2.99, "RPBE": -2.58}, {"member": "P", "note": "The guest's element is taken as P₂ gas, which is not its standard state.", "r²SCAN": -1.42, "r²SCAN+rVV10": -1.66, "PBEsol": -1.66, "RPBE": -0.89}, {"member": "S", "note": "The guest's element is taken as S₂ gas, which is not its standard state.", "r²SCAN": -0.64, "r²SCAN+rVV10": -0.82, "PBEsol": -0.88, "RPBE": -0.24}, {"member": "Cl", "note": "The guest's element is taken as Cl₂ gas.", "r²SCAN": 0.71, "r²SCAN+rVV10": 0.54, "PBEsol": 0.58, "RPBE": 1.17}, {"member": "Ar", "note": "The guest's element is taken as Ar gas.", "r²SCAN": 5.82, "r²SCAN+rVV10": 5.66, "PBEsol": 5.5, "RPBE": 6.1}, {"member": "I", "note": "The guest's element is taken as I₂ gas, which is not its standard state. In its lowest form the guest has taken a host atom's site, and pushed that atom out. In the lowest interstitial at least one of the host's atoms has left its own site, which may take a high barrier. The values assume that such an atom stays near, though it may go off altogether and leave the guest with a vacancy. Its own record lists a doubt.", "r²SCAN": 1.47, "r²SCAN+rVV10": 1.19, "PBEsol": 1.01, "RPBE": 1.86}], "agreement": {"margin": 0.03, "all methods": {"on_each_member's_sign": {"agree": 11, "disagree": 0}, "on_each_pair's_order": {"agree": 54, "disagree": 0, "too_close_to_tell": 1}}, "r²SCAN+rVV10 against r²SCAN": {"on_each_member's_sign": {"agree": 11, "disagree": 0}, "on_each_pair's_order": {"agree": 54, "disagree": 0, "too_close_to_tell": 1}, "mean_difference": -0.139, "mean_absolute_difference_as_percent_of_the_mean_size": 7.0, "mean_absolute_difference_in_changes_between_members_as_percent_of_their_mean_size": 3.1}, "PBEsol against r²SCAN": {"on_each_member's_sign": {"agree": 11, "disagree": 0}, "on_each_pair's_order": {"agree": 54, "disagree": 0, "too_close_to_tell": 1}, "mean_difference": -0.105, "mean_absolute_difference_as_percent_of_the_mean_size": 9.4, "mean_absolute_difference_in_changes_between_members_as_percent_of_their_mean_size": 7.8}, "RPBE against r²SCAN": {"on_each_member's_sign": {"agree": 11, "disagree": 0}, "on_each_pair's_order": {"agree": 54, "disagree": 0, "too_close_to_tell": 1}, "mean_difference": 0.412, "mean_absolute_difference_as_percent_of_the_mean_size": 20.8, "mean_absolute_difference_in_changes_between_members_as_percent_of_their_mean_size": 8.2}}}, {"quantity": "the static migration barrier in the easiest direction, in eV", "methods_and_checks": [{"for": ["H"], "about": "Calculated in VASP, in an ideal crystal, at r²SCAN's structures, which began from learned potentials' searches. The other methods are single points. A check against measurements of hydrogen in compounds had too few cases for a verdict."}, {"for": ["He", "F", "P", "S", "Cl", "Ar", "I"], "about": "Calculated in VASP, in an ideal crystal, at r²SCAN's structures, which began from learned potentials' searches. The other methods are single points. We found no sound measurement for this sort of guest and host, so these values are unchecked."}, {"for": ["B", "N", "O"], "about": "Calculated in VASP, in an ideal crystal, at r²SCAN's structures, which began from learned potentials' searches. The other methods are single points. A check against measurements of B, C, N or O in compounds had too few cases for a verdict."}], "members": [{"member": "H", "r²SCAN": 0.39, "r²SCAN+rVV10": 0.39, "PBEsol": 0.37, "RPBE": 0.35}, {"member": "He", "r²SCAN": 0.45, "r²SCAN+rVV10": 0.44, "PBEsol": 0.32, "RPBE": 0.41}, {"member": "B", "r²SCAN": 1.1, "r²SCAN+rVV10": 1.12, "PBEsol": 1.05, "RPBE": 0.98}, {"member": "N", "note": "With vacancies in equilibrium, r²SCAN has at most about 10^-5 of the guests as interstitials at 400 °C.", "r²SCAN": 1.42, "r²SCAN+rVV10": 1.44, "PBEsol": 1.28, "RPBE": 1.23}, {"member": "O", "note": "Its own record lists a doubt.", "r²SCAN": 1.43, "r²SCAN+rVV10": 1.45, "PBEsol": 1.27, "RPBE": 1.22}, {"member": "F", "note": "Its own record lists a doubt.", "r²SCAN": 0.94, "r²SCAN+rVV10": 0.98, "PBEsol": 1.01, "RPBE": 0.86}, {"member": "P", "note": "With vacancies in equilibrium, r²SCAN has at most about 10^-3 of the guests as interstitials at 400 °C.", "r²SCAN": 0.43, "r²SCAN+rVV10": 0.44, "PBEsol": 0.37, "RPBE": 0.33}, {"member": "S", "note": "With vacancies in equilibrium, r²SCAN has at most about 10^-6 of the guests as interstitials at 400 °C. Its own record lists a doubt.", "r²SCAN": 0.31, "r²SCAN+rVV10": 0.28, "PBEsol": 0.23, "RPBE": 0.31}, {"member": "Cl", "note": "With vacancies in equilibrium, r²SCAN has at most about 10^-5 of the guests as interstitials at 400 °C. Its own record lists a doubt.", "r²SCAN": 1.12, "r²SCAN+rVV10": 1.13, "PBEsol": 1.02, "RPBE": 1.02}, {"member": "Ar", "note": "With vacancies in equilibrium, r²SCAN has at most about 10^-6 of the guests as interstitials at 400 °C. Its own record lists a doubt.", "r²SCAN": 0.61, "r²SCAN+rVV10": 0.65, "PBEsol": 0.68, "RPBE": 0.5}, {"member": "I", "note": "In its lowest form the guest has taken a host atom's site, and pushed that atom out. In the lowest interstitial at least one of the host's atoms has left its own site, which may take a high barrier. The values assume that such an atom stays near, though it may go off altogether and leave the guest with a vacancy. With vacancies in equilibrium, r²SCAN has at most about 10^-5 of the guests as interstitials at 400 °C. Its own record lists a doubt.", "r²SCAN": 2.11, "r²SCAN+rVV10": 2.13, "PBEsol": 2.05, "RPBE": 1.98}], "agreement": {"margin": 0.03, "all methods": {"on_each_member's_sign": {"agree": 11, "disagree": 0}, "on_each_pair's_order": {"agree": 48, "disagree": 2, "too_close_to_tell": 5}}, "r²SCAN+rVV10 against r²SCAN": {"on_each_member's_sign": {"agree": 11, "disagree": 0}, "on_each_pair's_order": {"agree": 52, "disagree": 0, "too_close_to_tell": 3}, "mean_difference": 0.0127, "mean_absolute_difference_as_percent_of_the_mean_size": 2.1, "mean_absolute_difference_in_changes_between_members_as_percent_of_their_mean_size": 3.6}, "PBEsol against r²SCAN": {"on_each_member's_sign": {"agree": 11, "disagree": 0}, "on_each_pair's_order": {"agree": 49, "disagree": 1, "too_close_to_tell": 5}, "mean_difference": -0.06, "mean_absolute_difference_as_percent_of_the_mean_size": 9.1, "mean_absolute_difference_in_changes_between_members_as_percent_of_their_mean_size": 13.6}, "RPBE against r²SCAN": {"on_each_member's_sign": {"agree": 11, "disagree": 0}, "on_each_pair's_order": {"agree": 50, "disagree": 0, "too_close_to_tell": 5}, "mean_difference": -0.102, "mean_absolute_difference_as_percent_of_the_mean_size": 10.9, "mean_absolute_difference_in_changes_between_members_as_percent_of_their_mean_size": 11.2}}}, {"quantity": "log₁₀ of a lone interstitial's diffusivity in m²/s, in the fastest direction at 400 °C, by transition-state theory with the guest's own vibrations", "methods_and_checks": [{"for": ["H"], "about": "Calculated in VASP, in an ideal crystal, at r²SCAN's structures, which began from learned potentials' searches. The other methods are single points. A check against measurements of hydrogen in compounds had too few cases for a verdict."}, {"for": ["He", "F", "P", "S", "Cl", "Ar", "I"], "about": "Calculated in VASP, in an ideal crystal, at r²SCAN's structures, which began from learned potentials' searches. The other methods are single points. We found no sound measurement for this sort of guest and host, so these values are unchecked."}, {"for": ["B", "N", "O"], "about": "Calculated in VASP, in an ideal crystal, at r²SCAN's structures, which began from learned potentials' searches. The other methods are single points. A check against measurements of B, C, N or O in compounds had too few cases for a verdict."}], "members": [{"member": "H", "r²SCAN": -8.9, "r²SCAN+rVV10": -9.0, "PBEsol": -8.9, "RPBE": -8.7}, {"member": "He", "r²SCAN": -10.0, "r²SCAN+rVV10": -9.9, "PBEsol": -9.1, "RPBE": -9.7}, {"member": "B", "r²SCAN": -14.4, "r²SCAN+rVV10": -14.5, "PBEsol": -14.0, "RPBE": -13.4}, {"member": "N", "note": "With vacancies in equilibrium, r²SCAN has at most about 10^-5 of the guests as interstitials at 400 °C.", "r²SCAN": -16.2, "r²SCAN+rVV10": -16.3, "PBEsol": -15.2, "RPBE": -14.8}, {"member": "O", "note": "Its own record lists a doubt.", "r²SCAN": -16.6, "r²SCAN+rVV10": -16.8, "PBEsol": -15.5, "RPBE": -15.1}, {"member": "F", "note": "Its own record lists a doubt.", "r²SCAN": -13.4, "r²SCAN+rVV10": -13.7, "PBEsol": -14.0, "RPBE": -12.8}, {"member": "P", "note": "With vacancies in equilibrium, r²SCAN has at most about 10^-3 of the guests as interstitials at 400 °C.", "r²SCAN": -9.4, "r²SCAN+rVV10": -9.5, "PBEsol": -8.9, "RPBE": -8.6}, {"member": "S", "note": "With vacancies in equilibrium, r²SCAN has at most about 10^-6 of the guests as interstitials at 400 °C. Its own record lists a doubt.", "r²SCAN": -8.1, "r²SCAN+rVV10": -8.0, "PBEsol": -7.6, "RPBE": -8.1}, {"member": "Cl", "note": "With vacancies in equilibrium, r²SCAN has at most about 10^-5 of the guests as interstitials at 400 °C. Its own record lists a doubt.", "r²SCAN": -14.2, "r²SCAN+rVV10": -14.2, "PBEsol": -13.2, "RPBE": -13.4}, {"member": "Ar", "note": "With vacancies in equilibrium, r²SCAN has at most about 10^-6 of the guests as interstitials at 400 °C. Its own record lists a doubt.", "r²SCAN": -10.6, "r²SCAN+rVV10": -10.9, "PBEsol": -11.1, "RPBE": -9.7}, {"member": "I", "note": "In its lowest form the guest has taken a host atom's site, and pushed that atom out. In the lowest interstitial at least one of the host's atoms has left its own site, which may take a high barrier. The values assume that such an atom stays near, though it may go off altogether and leave the guest with a vacancy. With vacancies in equilibrium, r²SCAN has at most about 10^-5 of the guests as interstitials at 400 °C. Its own record lists a doubt.", "r²SCAN": -22.3, "r²SCAN+rVV10": -22.5, "PBEsol": -21.9, "RPBE": -21.4}], "agreement": {"margin": 0.3, "all methods": {"on_each_member's_sign": {"agree": 11, "disagree": 0}, "on_each_pair's_order": {"agree": 47, "disagree": 1, "too_close_to_tell": 7}}, "r²SCAN+rVV10 against r²SCAN": {"on_each_member's_sign": {"agree": 11, "disagree": 0}, "on_each_pair's_order": {"agree": 54, "disagree": 0, "too_close_to_tell": 1}, "mean_difference": -0.109, "mean_absolute_difference_as_percent_of_the_mean_size": 1.1, "mean_absolute_difference_in_changes_between_members_as_percent_of_their_mean_size": 3.3}, "PBEsol against r²SCAN": {"on_each_member's_sign": {"agree": 11, "disagree": 0}, "on_each_pair's_order": {"agree": 48, "disagree": 1, "too_close_to_tell": 6}, "mean_difference": 0.427, "mean_absolute_difference_as_percent_of_the_mean_size": 4.8, "mean_absolute_difference_in_changes_between_members_as_percent_of_their_mean_size": 13.8}, "RPBE against r²SCAN": {"on_each_member's_sign": {"agree": 11, "disagree": 0}, "on_each_pair's_order": {"agree": 51, "disagree": 0, "too_close_to_tell": 4}, "mean_difference": 0.764, "mean_absolute_difference_as_percent_of_the_mean_size": 5.8, "mean_absolute_difference_in_changes_between_members_as_percent_of_their_mean_size": 11.2}}}]}